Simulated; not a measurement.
{"series": "A free film of polar orthorhombic (Pca2₁) Hf0.5Zr0.5O2 with (010) faces, 2 layers of cations thick, bare", "what_changes": "the strain", "about": "These values are gathered from the members' own records, and the series may have further members that aren't given here. A pair of members is compared in the methods that have both. The methods disagree on it if two put it in opposite orders, each by more than any stated margin, and it's otherwise too close to tell if one is within that margin. Signs are counted likewise. A percentage is null where the mean size is within the margin. Agreement between methods doesn't show that they're right.", "quantities": [{"quantity": "the film's energy over the compound's usual crystal, in meV per cation", "methods_and_checks": ["Single points, in VASP unless another code is named, on r²SCAN+rVV10 structures that the learned potential PET-MAD searched, at 0 K with static nuclei. One-shot HSE06 is HSE06's energy and levels on r²SCAN+rVV10's orbitals, without self-consistency. r²SCAN+rVV10's bare surface energies, as means over Wulff shapes, against 17 measured on oxides, nearly all by calorimetry on powders: 28% off on average (our mark is 25%), and 7 are too large in size; the changes between them are 79% off (mark 50%), and 37 of 49 go the right way. This missed our marks. The measurements disagree too: monoclinic ZrO2 has 3.45 J/m² by its heat of solution (Radha et al., 2009), and 1.93 by that of adsorbing water (Drazin and Castro, 2015). r²SCAN+rVV10's shifts of the outer atoms, against 18 from diffraction on TiO2, Al2O3, MgO and ZnO: 64% off on average (our mark is 40%), and 12 are too large in size; 16 of 18 have the right sign. This missed our marks. A search with twice the effort, from another seed, found a lower form, by over 0.02 J/m², in 0 of 40 bare films that keep their phase. The largest gain was 0.00 J/m², or 0% of their mean surface energy. The records give the forms so found, but a film with no such start may have missed as much."], "members": [{"member": "at its crystal's own lattice", "note": "A film that we count as having left this phase is 0.45 J/m² lower in r²SCAN+rVV10. Any faces with which it leaves its phase are passed over, so its faces needn't be those that it has at other thicknesses. It's so thin that its middle lacks one of the crystal's sorts of anion, so our marks don't show whether it keeps the crystal's polarisation, and no shift is given.", "r²SCAN+rVV10": 1748.6, "r²SCAN": 1576.1, "PBEsol": 1447.0, "LDA": 1615.6, "one-shot HSE06": 1470.5, "HSE06": 1467.2}, {"member": "with its lattice free", "note": "It has left its phase, as it was cut.", "r²SCAN+rVV10": 883.2, "r²SCAN": 708.2, "PBEsol": 662.2, "LDA": 850.9, "one-shot HSE06": 586.7, "HSE06": 587.7}], "agreement": {"margin": 8.0, "all methods": {"on_each_member's_sign": {"agree": 2, "disagree": 0}, "on_each_pair's_order": {"agree": 1, "disagree": 0}}, "r²SCAN against r²SCAN+rVV10": {"on_each_member's_sign": {"agree": 2, "disagree": 0}, "on_each_pair's_order": {"agree": 1, "disagree": 0}, "mean_difference": -174.0, "mean_absolute_difference_as_percent_of_the_mean_size": 13.2, "mean_absolute_difference_in_changes_between_members_as_percent_of_their_mean_size": 0.3}, "PBEsol against r²SCAN+rVV10": {"on_each_member's_sign": {"agree": 2, "disagree": 0}, "on_each_pair's_order": {"agree": 1, "disagree": 0}, "mean_difference": -261.0, "mean_absolute_difference_as_percent_of_the_mean_size": 19.9, "mean_absolute_difference_in_changes_between_members_as_percent_of_their_mean_size": 9.3}, "LDA against r²SCAN+rVV10": {"on_each_member's_sign": {"agree": 2, "disagree": 0}, "on_each_pair's_order": {"agree": 1, "disagree": 0}, "mean_difference": -82.7, "mean_absolute_difference_as_percent_of_the_mean_size": 6.3, "mean_absolute_difference_in_changes_between_members_as_percent_of_their_mean_size": 11.6}, "one-shot HSE06 against r²SCAN+rVV10": {"on_each_member's_sign": {"agree": 2, "disagree": 0}, "on_each_pair's_order": {"agree": 1, "disagree": 0}, "mean_difference": -287.0, "mean_absolute_difference_as_percent_of_the_mean_size": 21.8, "mean_absolute_difference_in_changes_between_members_as_percent_of_their_mean_size": 2.1}, "HSE06 against r²SCAN+rVV10": {"on_each_member's_sign": {"agree": 2, "disagree": 0}, "on_each_pair's_order": {"agree": 1, "disagree": 0}, "mean_difference": -288.0, "mean_absolute_difference_as_percent_of_the_mean_size": 21.9, "mean_absolute_difference_in_changes_between_members_as_percent_of_their_mean_size": 1.6}}}, {"quantity": "the film's gap, in eV", "methods_and_checks": ["Single points, in VASP unless another code is named, on r²SCAN+rVV10 structures that the learned potential PET-MAD searched, at 0 K with static nuclei. One-shot HSE06 is HSE06's energy and levels on r²SCAN+rVV10's orbitals, without self-consistency. The crystals' ionisation energies in HSE06, one-shot or self-consistent, against 9 from photoemission on oxides and GaN: 7% off on average (our mark is 10%), and 3 are too large in size; the changes between them are 71% off (mark 50%), and 24 of 27 go the right way. This missed our marks. A search with twice the effort, from another seed, found a lower form, by over 0.02 J/m², in 0 of 40 bare films that keep their phase. The largest gain was 0.00 J/m², or 0% of their mean surface energy. The records give the forms so found, but a film with no such start may have missed as much. One-shot gaps are wider than self-consistent ones by 10% in TiO2, 32% in CeO2, and within 5% of them in our other compounds that had both."], "members": [{"member": "at its crystal's own lattice", "note": "A film that we count as having left this phase is 0.45 J/m² lower in r²SCAN+rVV10. Any faces with which it leaves its phase are passed over, so its faces needn't be those that it has at other thicknesses. It's so thin that its middle lacks one of the crystal's sorts of anion, so our marks don't show whether it keeps the crystal's polarisation, and no shift is given.", "r²SCAN+rVV10": 3.94, "one-shot HSE06": 5.06, "HSE06": 4.97}, {"member": "with its lattice free", "note": "It has left its phase, as it was cut.", "r²SCAN+rVV10": 5.3, "one-shot HSE06": 6.58, "HSE06": 6.47}], "agreement": {"margin": 0.05, "all methods": {"on_each_member's_sign": {"agree": 2, "disagree": 0}, "on_each_pair's_order": {"agree": 1, "disagree": 0}}, "one-shot HSE06 against r²SCAN+rVV10": {"on_each_member's_sign": {"agree": 2, "disagree": 0}, "on_each_pair's_order": {"agree": 1, "disagree": 0}, "mean_difference": 1.2, "mean_absolute_difference_as_percent_of_the_mean_size": 26.0, "mean_absolute_difference_in_changes_between_members_as_percent_of_their_mean_size": 11.8}, "HSE06 against r²SCAN+rVV10": {"on_each_member's_sign": {"agree": 2, "disagree": 0}, "on_each_pair's_order": {"agree": 1, "disagree": 0}, "mean_difference": 1.1, "mean_absolute_difference_as_percent_of_the_mean_size": 23.8, "mean_absolute_difference_in_changes_between_members_as_percent_of_their_mean_size": 10.3}}}]}